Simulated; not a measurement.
{"material": "amorphous Sc₀.₇Hf₀.₃O₁.₆₅ on Si", "family": "amorphous insulators on silicon, germanium and other cubic channels", "design": {"channel": "Si", "host": "Sc", "guest": "Hf", "share": 0.3, "nitrogen": 0}, "what": "one periodic stack of amorphous Sc₀.₇Hf₀.₃O₁.₆₅ and Si(001), with two interfaces", "formula": "Hf13Sc30O87Si88", "method": "A stack is periodic, with two abrupt interfaces on Si(001), and has no native oxide, interlayer, hydrogen or fixed charge. The insulator has just enough extra anions to take the electrons of the faces' cut bonds. The insulator was melted and quenched between the faces by the learned potential PET-MAD, with every mass set to 25 u, under restraints that keep the channel whole, its back bonds free of anions, the anions apart and the film unpolarised. Then r²SCAN relaxed it for up to about eight steps at one k-point, with the channel's inner planes held, and lined up the two sides by the potentials at their atoms. The insulator's edges are medians over 6 cells of the glass alone, which PET-MAD quenched and r²SCAN relaxed. They are from PBE0 with 1/ε∞ of exact exchange, in one snapshot of PET-MAD's zero-point and 300 K vibrations. The channel's edges are HSE06's at r²SCAN's lattice, with the valence edge raised as spin–orbit coupling raises r²SCAN's. The code is our DFT code, but for the channel's lattice and spin–orbit shift and the glass's ε∞, which are VASP's.", "check_against_measurements": {"summary": "This method failed its check, against internal photoemission from one group on 12 channels and photoemission from seven groups on silicon. Between channels, a change in the insulator's conduction edge over the channel's valence edge was 0.68 eV off (root mean square), where 0.5 was allowed and predicting no change gives 0.70. A change of insulator was 0.69 eV off for electrons, against 0.64, and 0.87 for holes, against 0.92. Without silica, both were about twice as far off as predicting no change. Against internal photoemission, the conduction edges of insulators other than silica lay 0.5 eV too low on silicon, on average, and 0.5 eV too high on germanium. Barriers for holes were 0.7 eV too high on average, and Al₂O₃'s and HfO₂'s on silicon 0.9 to 2.3 eV too high. Nine of the alloy channels weren't compared, SiGe among them. The channel's gap, which the barrier for electrons subtracts, is unchecked, as are the density, the permittivity and the bonds.", "properties": {}}, "caveats": ["The potential feels no long-range field, and it sets where the ions near the interface end up, and so the interface's dipole. Melting eight pairs again in r²SCAN moved their mean barriers by up to 0.7 eV, and the standard errors leave that out.", "A stack has a gap if r²SCAN gives it over 0.3 eV at its one k-point. The others are averaged in, and the mean is unsound if they are the majority.", "By our own rule, a cell is partly crystallised if its cations' strongest Bragg peak is over half a perfect crystal's. Glassy ones have 0.15 to 0.4 of it, and some lie between.", "The hybrid's gaps of these glasses can miss those of real films by about 2 eV either way. Silica's is 9.9 eV against a measured 8.9 (Afanas'ev and Stesmans, 2000)."], "against_photoemission": "This very pair wasn't compared. In the check's Sc₂O₃ on Si, the insulator's conduction edge over the channel's valence edge is 0.33 eV below one group's measured value, and the barrier for holes is 0.51 eV above what follows from that group's gap of the insulator. This design may miss by another amount.", "this_stack": {"electron_barrier_ev": 1.695, "hole_barrier_ev": 3.154, "r2scan_gap_at_one_k_point_ev": 1.25}, "mean_of_all_stacks": {"electron_barrier_ev": 1.392, "hole_barrier_ev": 3.458, "percent_with_a_gap": 100.0}, "partly_crystallised": false, "strongest_bragg_peak_of_the_cations": 0.313, "mean_atom_of_the_channel_faces": {"bonds_to_insulator_anions": 2.0, "bonds_to_insulator_cations": 0.0, "bonds_along_the_face": 0.0, "share_with_under_four_bonds": 0.0}, "largest_force_left_ev_angstrom": 0.028, "quench_ps": 13.8, "structure_from_learned_potential": {"lattice_angstrom": [[10.88, 0.0, 0.0], [0.0, 10.88, 0.0], [0.0, 0.0, 31.249]], "sites_fractional": [["Si", 0.0291, 0.0253, 0.4368], ["Si", 0.2458, 0.2252, 0.4379], ["Si", 0.9775, 0.4823, 0.4345], ["Si", 0.2748, 0.7655, 0.4398], ["Si", 0.4814, 0.9766, 0.4342], ["Si", 0.7513, 0.2834, 0.4397], ["Si", 0.5185, 0.5379, 0.4352], ["Si", 0.738, 0.7354, 0.4393], ["Si", 0.1285, 0.3701, 0.3959], ["Si", 0.3756, 0.1193, 0.3906], ["Si", 0.1294, 0.8759, 0.3941], ["Si", 0.3742, 0.6323, 0.3914], ["Si", 0.6165, 0.3821, 0.3926], ["Si", 0.8714, 0.132, 0.3984], ["Si", 0.6296, 0.8733, 0.3933], ["Si", 0.8762, 0.6296, 0.3925], ["Si", 0.9986, 0.2505, 0.3506], ["Si", 0.2498, 0.9974, 0.3476], ["Si", 0.003, 0.7525, 0.3495], ["Si", 0.2488, 0.4988, 0.3503], ["Si", 0.4991, 0.2499, 0.3488], ["Si", 0.7529, 0.0036, 0.3511], ["Si", 0.5031, 0.7529, 0.3479], ["Si", 0.7499, 0.5023, 0.3488], ["Si", 0.125, 0.125, 0.3046], ["Si", 0.375, 0.375, 0.3046], ["Si", 0.125, 0.625, 0.3046], ["Si", 0.375, 0.875, 0.3046], ["Si", 0.625, 0.125, 0.3046], ["Si", 0.875, 0.375, 0.3046], ["Si", 0.625, 0.625, 0.3046], ["Si", 0.875, 0.875, 0.3046], ["Si", 0.0, 0.0, 0.2611], ["Si", 0.25, 0.25, 0.2611], ["Si", 0.0, 0.5, 0.2611], ["Si", 0.25, 0.75, 0.2611], ["Si", 0.5, 0.0, 0.2611], ["Si", 0.75, 0.25, 0.2611], ["Si", 0.5, 0.5, 0.2611], ["Si", 0.75, 0.75, 0.2611], ["Si", 0.125, 0.375, 0.2176], ["Si", 0.375, 0.125, 0.2176], ["Si", 0.125, 0.875, 0.2176], ["Si", 0.375, 0.625, 0.2176], ["Si", 0.625, 0.375, 0.2176], ["Si", 0.875, 0.125, 0.2176], ["Si", 0.625, 0.875, 0.2176], ["Si", 0.875, 0.625, 0.2176], ["Si", 0.0, 0.25, 0.1741], ["Si", 0.25, 0.0, 0.1741], ["Si", 0.0, 0.75, 0.1741], ["Si", 0.25, 0.5, 0.1741], ["Si", 0.5, 0.25, 0.1741], ["Si", 0.75, 0.0, 0.1741], ["Si", 0.5, 0.75, 0.1741], ["Si", 0.75, 0.5, 0.1741], ["Si", 0.125, 0.125, 0.1306], ["Si", 0.375, 0.375, 0.1306], ["Si", 0.125, 0.625, 0.1306], ["Si", 0.375, 0.875, 0.1306], ["Si", 0.625, 0.125, 0.1306], ["Si", 0.875, 0.375, 0.1306], ["Si", 0.625, 0.625, 0.1306], ["Si", 0.875, 0.875, 0.1306], ["Si", 0.001, 0.9995, 0.0866], ["Si", 0.2541, 0.2466, 0.0894], ["Si", 0.0004, 0.5007, 0.0867], ["Si", 0.2513, 0.7487, 0.0845], ["Si", 0.5015, 0.9986, 0.0847], ["Si", 0.7506, 0.2503, 0.0849], ["Si", 0.5024, 0.5001, 0.086], ["Si", 0.7466, 0.752, 0.0873], ["Si", 0.1349, 0.3734, 0.047], ["Si", 0.3706, 0.1249, 0.043], ["Si", 0.1256, 0.8768, 0.0415], ["Si", 0.3804, 0.6236, 0.0402], ["Si", 0.6314, 0.3817, 0.0405], ["Si", 0.878, 0.1243, 0.0417], ["Si", 0.629, 0.8743, 0.0399], ["Si", 0.8704, 0.6266, 0.0446], ["Si", 0.0275, 0.2369, 0.0034], ["Si", 0.2252, 0.0241, 0.9969], ["Si", 0.9776, 0.7664, 0.0019], ["Si", 0.2764, 0.4701, 0.9999], ["Si", 0.4825, 0.2695, 0.003], ["Si", 0.7787, 0.9786, 0.9964], ["Si", 0.5247, 0.728, 0.9959], ["Si", 0.739, 0.5268, 0.9939], ["O", 0.1119, 0.8059, 0.5547], ["O", 0.4543, 0.2709, 0.8858], ["O", 0.4395, 0.4982, 0.8544], ["Sc", 0.3565, 0.3129, 0.691], ["Sc", 0.0631, 0.8934, 0.6077], ["Hf", 0.5687, 0.9277, 0.8305], ["Sc", 0.5592, 0.2001, 0.7511], ["O", 0.5558, 0.8315, 0.5472], ["O", 0.5194, 0.6439, 0.7615], ["O", 0.3879, 0.6807, 0.5965], ["Sc", 0.8123, 0.4205, 0.8805], ["Hf", 0.6213, 0.1274, 0.9124], ["O", 0.8763, 0.9125, 0.6834], ["Hf", 0.2277, 0.9025, 0.6946], ["O", 0.6989, 0.6834, 0.5921], ["O", 0.4333, 0.8887, 0.7781], ["O", 0.1174, 0.8248, 0.7473], ["Sc", 0.143, 0.9599, 0.5196], ["Hf", 0.516, 0.0803, 0.656], ["O", 0.8862, 0.624, 0.6601], ["O", 0.2169, 0.3275, 0.8758], ["O", 0.9018, 0.2893, 0.8384], ["O", 0.1923, 0.0069, 0.6425], ["O", 0.9899, 0.326, 0.9639], ["O", 0.2101, 0.0304, 0.7442], ["Sc", 0.0515, 0.4355, 0.6829], ["O", 0.4994, 0.0104, 0.888], ["O", 0.2429, 0.7053, 0.8073], ["O", 0.6574, 0.1948, 0.6219], ["O", 0.3838, 0.3723, 0.9794], ["O", 0.8815, 0.8699, 0.5938], ["O", 0.4559, 0.233, 0.805], ["Sc", 0.4797, 0.3293, 0.5064], ["O", 0.6862, 0.2827, 0.4877], ["Hf", 0.963, 0.7423, 0.6994], ["Hf", 0.4975, 0.0081, 0.54], ["O", 0.2735, 0.9731, 0.9522], ["O", 0.43, 0.4577, 0.6529], ["O", 0.5302, 0.1982, 0.5479], ["Sc", 0.3742, 0.6081, 0.5356], ["O", 0.4225, 0.8063, 0.856], ["O", 0.2162, 0.5345, 0.551], ["Sc", 0.8014, 0.2744, 0.6671], ["Sc", 0.5837, 0.5137, 0.7045], ["O", 0.0237, 0.6787, 0.9629], ["Hf", 0.7929, 0.1456, 0.8172], ["O", 0.6493, 0.0451, 0.7831], ["O", 0.53, 0.6779, 0.671], ["O", 0.6541, 0.7754, 0.8276], ["Sc", 0.3822, 0.8874, 0.9118], ["Sc", 0.5514, 0.3577, 0.6099], ["Hf", 0.4971, 0.7973, 0.7205], ["O", 0.2112, 0.4963, 0.9525], ["O", 0.436, 0.4304, 0.5612], ["O", 0.1942, 0.499, 0.6457], ["O", 0.6278, 0.6232, 0.982], ["O", 0.7117, 0.0153, 0.5615], ["O", 0.7348, 0.5267, 0.7419], ["O", 0.7126, 0.4878, 0.8356], ["O", 0.4347, 0.1549, 0.708], ["Sc", 0.7458, 0.8236, 0.5461], ["Sc", 0.3484, 0.4054, 0.9057], ["O", 0.8988, 0.2621, 0.5414], ["O", 0.1563, 0.2406, 0.7999], ["Sc", 0.0691, 0.366, 0.8377], ["O", 0.4163, 0.9333, 0.6853], ["O", 0.9127, 0.3233, 0.7204], ["O", 0.1059, 0.7919, 0.6601], ["Sc", 0.3021, 0.1902, 0.8392], ["O", 0.0033, 0.4882, 0.7968], ["Sc", 0.8402, 0.4134, 0.7728], ["O", 0.4645, 0.7824, 0.9533], ["Sc", 0.7166, 0.2018, 0.5539], ["Sc", 0.0783, 0.651, 0.7767], ["Hf", 0.2534, 0.8948, 0.7927], ["O", 0.7818, 0.7754, 0.4866], ["O", 0.7173, 0.0362, 0.8609], ["O", 0.7315, 0.0372, 0.9521], ["O", 0.0846, 0.0524, 0.5699], ["O", 0.6357, 0.6258, 0.4464], ["O", 0.998, 0.9535, 0.4803], ["Sc", 0.7748, 0.9864, 0.7336], ["Sc", 0.2748, 0.4139, 0.597], ["O", 0.6957, 0.2851, 0.7897], ["Sc", 0.7208, 0.6871, 0.7767], ["O", 0.6862, 0.432, 0.6536], ["O", 0.2558, 0.0122, 0.8401], ["O", 0.1234, 0.1319, 0.9864], ["O", 0.9301, 0.3779, 0.632], ["Sc", 0.0905, 0.177, 0.7465], ["O", 0.3302, 0.2764, 0.4764], ["O", 0.8802, 0.8709, 0.9847], ["O", 0.4637, 0.5096, 0.483], ["O", 0.688, 0.28, 0.881], ["O", 0.44, 0.0061, 0.6028], ["O", 0.6751, 0.8286, 0.7367], ["O", 0.9036, 0.0822, 0.7712], ["O", 0.8137, 0.4942, 0.9489], ["Sc", 0.8524, 0.4254, 0.5207], ["O", 0.9923, 0.4833, 0.8863], ["O", 0.6286, 0.9223, 0.6457], ["O", 0.0681, 0.5876, 0.7183], ["O", 0.1798, 0.2671, 0.5893], ["O", 0.5465, 0.1989, 0.9644], ["O", 0.6899, 0.1232, 0.6999], ["O", 0.2411, 0.7055, 0.4866], ["Hf", 0.0178, 0.5014, 0.9463], ["O", 0.0066, 0.5303, 0.4826], ["Sc", 0.5455, 0.7739, 0.6119], ["Sc", 0.3327, 0.6228, 0.6559], ["Hf", 0.8059, 0.5379, 0.6121], ["O", 0.1419, 0.1216, 0.4545], ["O", 0.3134, 0.0237, 0.5342], ["Hf", 0.5604, 0.3583, 0.8384], ["Sc", 0.4245, 0.6608, 0.8188], ["O", 0.8631, 0.3861, 0.4509], ["O", 0.4006, 0.2324, 0.6306], ["O", 0.3163, 0.7356, 0.7065], ["O", 0.7112, 0.4049, 0.5674], ["O", 0.9011, 0.724, 0.7623], ["O", 0.3773, 0.874, 0.4501], ["O", 0.9214, 0.5569, 0.5603], ["Hf", 0.7907, 0.9886, 0.6287], ["Sc", 0.004, 0.2249, 0.5912], ["O", 0.8978, 0.1374, 0.6344], ["Sc", 0.2726, 0.1027, 0.595], ["Sc", 0.0813, 0.635, 0.53], ["O", 0.1708, 0.2981, 0.7056], ["O", 0.5398, 0.0343, 0.477], ["O", 0.5008, 0.3723, 0.7302]]}, "structure_after_r2scan": {"lattice_angstrom": [[10.88, 0.0, 0.0], [0.0, 10.88, 0.0], [0.0, 0.0, 31.249]], "sites_fractional": [["Si", 0.0263, 0.0225, 0.4354], ["Si", 0.243, 0.2215, 0.4367], ["Si", 0.9764, 0.4802, 0.4331], ["Si", 0.2759, 0.7642, 0.4386], ["Si", 0.4791, 0.9766, 0.4335], ["Si", 0.7528, 0.2799, 0.4375], ["Si", 0.5197, 0.5346, 0.4335], ["Si", 0.7374, 0.7314, 0.4384], ["Si", 0.1281, 0.3689, 0.3957], ["Si", 0.3742, 0.1181, 0.39], ["Si", 0.1279, 0.8736, 0.3939], ["Si", 0.3748, 0.631, 0.3906], ["Si", 0.6168, 0.3791, 0.3916], ["Si", 0.871, 0.13, 0.3973], ["Si", 0.6292, 0.8727, 0.394], ["Si", 0.8756, 0.6279, 0.3919], ["Si", 0.9985, 0.2501, 0.35], ["Si", 0.2484, 0.9955, 0.3472], ["Si", 0.0023, 0.7513, 0.3489], ["Si", 0.2485, 0.498, 0.3498], ["Si", 0.4979, 0.2483, 0.3482], ["Si", 0.7516, 0.0018, 0.3505], ["Si", 0.5034, 0.7532, 0.3477], ["Si", 0.7493, 0.5014, 0.3481], ["Si", 0.125, 0.125, 0.3046], ["Si", 0.375, 0.375, 0.3046], ["Si", 0.125, 0.625, 0.3046], ["Si", 0.375, 0.875, 0.3046], ["Si", 0.625, 0.125, 0.3046], ["Si", 0.875, 0.375, 0.3046], ["Si", 0.625, 0.625, 0.3046], ["Si", 0.875, 0.875, 0.3046], ["Si", 0.0, 0.0, 0.2611], ["Si", 0.25, 0.25, 0.2611], ["Si", 0.0, 0.5, 0.2611], ["Si", 0.25, 0.75, 0.2611], ["Si", 0.5, 0.0, 0.2611], ["Si", 0.75, 0.25, 0.2611], ["Si", 0.5, 0.5, 0.2611], ["Si", 0.75, 0.75, 0.2611], ["Si", 0.125, 0.375, 0.2176], ["Si", 0.375, 0.125, 0.2176], ["Si", 0.125, 0.875, 0.2176], ["Si", 0.375, 0.625, 0.2176], ["Si", 0.625, 0.375, 0.2176], ["Si", 0.875, 0.125, 0.2176], ["Si", 0.625, 0.875, 0.2176], ["Si", 0.875, 0.625, 0.2176], ["Si", 0.0, 0.25, 0.1741], ["Si", 0.25, 0.0, 0.1741], ["Si", 0.0, 0.75, 0.1741], ["Si", 0.25, 0.5, 0.1741], ["Si", 0.5, 0.25, 0.1741], ["Si", 0.75, 0.0, 0.1741], ["Si", 0.5, 0.75, 0.1741], ["Si", 0.75, 0.5, 0.1741], ["Si", 0.125, 0.125, 0.1306], ["Si", 0.375, 0.375, 0.1306], ["Si", 0.125, 0.625, 0.1306], ["Si", 0.375, 0.875, 0.1306], ["Si", 0.625, 0.125, 0.1306], ["Si", 0.875, 0.375, 0.1306], ["Si", 0.625, 0.625, 0.1306], ["Si", 0.875, 0.875, 0.1306], ["Si", 0.9997, 0.9999, 0.0865], ["Si", 0.2539, 0.2468, 0.0891], ["Si", 0.9994, 0.5014, 0.0868], ["Si", 0.2496, 0.7498, 0.0847], ["Si", 0.5001, 0.9998, 0.0849], ["Si", 0.7493, 0.2507, 0.0851], ["Si", 0.5006, 0.5007, 0.0859], ["Si", 0.7459, 0.7523, 0.0876], ["Si", 0.1316, 0.3733, 0.047], ["Si", 0.3687, 0.1242, 0.0422], ["Si", 0.1228, 0.8758, 0.0411], ["Si", 0.376, 0.6237, 0.0401], ["Si", 0.6282, 0.3806, 0.0404], ["Si", 0.8752, 0.1244, 0.0416], ["Si", 0.6271, 0.875, 0.0405], ["Si", 0.8686, 0.6255, 0.0446], ["Si", 0.0252, 0.2362, 0.0037], ["Si", 0.2209, 0.024, 0.997], ["Si", 0.9732, 0.766, 0.0017], ["Si", 0.2703, 0.4709, 0.9995], ["Si", 0.478, 0.2712, 0.0025], ["Si", 0.7759, 0.9778, 0.997], ["Si", 0.5233, 0.728, 0.9976], ["Si", 0.7342, 0.5265, 0.9949], ["O", 0.1071, 0.8088, 0.5514], ["O", 0.441, 0.2725, 0.8831], ["O", 0.4243, 0.4995, 0.8532], ["Sc", 0.3514, 0.3041, 0.6875], ["Sc", 0.0567, 0.8955, 0.6042], ["Hf", 0.5608, 0.9254, 0.8314], ["Sc", 0.5478, 0.1978, 0.75], ["O", 0.5539, 0.8275, 0.5456], ["O", 0.507, 0.64, 0.7635], ["O", 0.3858, 0.672, 0.5937], ["Sc", 0.7996, 0.4215, 0.8803], ["Hf", 0.616, 0.125, 0.9126], ["O", 0.8612, 0.9121, 0.683], ["Hf", 0.2168, 0.8974, 0.6921], ["O", 0.6948, 0.6767, 0.5897], ["O", 0.4158, 0.8796, 0.778], ["O", 0.1034, 0.8233, 0.7436], ["Sc", 0.1424, 0.9651, 0.5166], ["Hf", 0.5107, 0.0683, 0.6565], ["O", 0.8703, 0.6234, 0.6582], ["O", 0.2054, 0.3316, 0.8735], ["O", 0.8882, 0.292, 0.8357], ["O", 0.1913, 0.0009, 0.6397], ["O", 0.9846, 0.3249, 0.9643], ["O", 0.195, 0.0298, 0.7408], ["Sc", 0.0482, 0.4359, 0.681], ["O", 0.4922, 0.0089, 0.8891], ["O", 0.2223, 0.7137, 0.8076], ["O", 0.6679, 0.1795, 0.6197], ["O", 0.3786, 0.3741, 0.9794], ["O", 0.8748, 0.8737, 0.5925], ["O", 0.4412, 0.2435, 0.8017], ["Sc", 0.4785, 0.3226, 0.5034], ["O", 0.6869, 0.2735, 0.4853], ["Hf", 0.9491, 0.7422, 0.6966], ["Hf", 0.4991, 0.0055, 0.5395], ["O", 0.2677, 0.9709, 0.9521], ["O", 0.4187, 0.4475, 0.6466], ["O", 0.5313, 0.1991, 0.5484], ["Sc", 0.3717, 0.6013, 0.5319], ["O", 0.4234, 0.8003, 0.8574], ["O", 0.2117, 0.5329, 0.5484], ["Sc", 0.8003, 0.2679, 0.6655], ["Sc", 0.5832, 0.506, 0.7003], ["O", 0.0174, 0.6777, 0.9624], ["Hf", 0.7791, 0.1463, 0.8163], ["O", 0.6329, 0.0446, 0.783], ["O", 0.5208, 0.6693, 0.6706], ["O", 0.6607, 0.785, 0.8267], ["Sc", 0.3785, 0.8834, 0.9134], ["Sc", 0.5469, 0.3422, 0.6055], ["Hf", 0.4826, 0.787, 0.7213], ["O", 0.204, 0.4961, 0.952], ["O", 0.4316, 0.4231, 0.5582], ["O", 0.1851, 0.5035, 0.6433], ["O", 0.6254, 0.6241, 0.9823], ["O", 0.7072, 0.0121, 0.5574], ["O", 0.7263, 0.5231, 0.7405], ["O", 0.699, 0.4891, 0.8352], ["O", 0.4244, 0.1463, 0.7077], ["Sc", 0.7437, 0.8205, 0.5447], ["Sc", 0.3367, 0.4062, 0.9048], ["O", 0.9009, 0.2601, 0.541], ["O", 0.1421, 0.244, 0.7976], ["Sc", 0.0558, 0.3689, 0.8365], ["O", 0.4092, 0.9247, 0.6844], ["O", 0.9104, 0.3147, 0.7201], ["O", 0.0905, 0.7936, 0.6575], ["Sc", 0.2907, 0.1965, 0.837], ["O", 0.9894, 0.4912, 0.7957], ["Sc", 0.8323, 0.4091, 0.7715], ["O", 0.4634, 0.7835, 0.9548], ["Sc", 0.7198, 0.1967, 0.5494], ["Sc", 0.06, 0.6552, 0.7751], ["Hf", 0.2362, 0.9006, 0.79], ["O", 0.7837, 0.7704, 0.4857], ["O", 0.7083, 0.0357, 0.8603], ["O", 0.725, 0.0366, 0.9527], ["O", 0.0848, 0.0551, 0.5677], ["O", 0.635, 0.6227, 0.4466], ["O", 0.9931, 0.954, 0.4795], ["Sc", 0.7623, 0.9806, 0.7338], ["Sc", 0.2706, 0.4177, 0.5949], ["O", 0.6834, 0.2856, 0.7878], ["Sc", 0.7086, 0.6845, 0.7766], ["O", 0.6802, 0.4214, 0.6506], ["O", 0.2487, 0.0172, 0.8368], ["O", 0.1206, 0.1323, 0.9855], ["O", 0.9259, 0.3748, 0.6312], ["Sc", 0.0779, 0.1823, 0.7438], ["O", 0.3249, 0.2716, 0.4762], ["O", 0.8773, 0.8715, 0.984], ["O", 0.4627, 0.5025, 0.4809], ["O", 0.677, 0.2788, 0.8793], ["O", 0.4383, 0.997, 0.6016], ["O", 0.659, 0.8243, 0.7357], ["O", 0.8875, 0.0803, 0.7711], ["O", 0.8054, 0.4914, 0.9493], ["Sc", 0.8545, 0.4236, 0.5192], ["O", 0.9804, 0.4799, 0.8862], ["O", 0.6252, 0.9136, 0.6429], ["O", 0.0524, 0.5869, 0.7168], ["O", 0.1818, 0.2649, 0.5938], ["O", 0.5392, 0.2051, 0.9621], ["O", 0.6785, 0.1165, 0.699], ["O", 0.2442, 0.7003, 0.4852], ["Hf", 0.0081, 0.5, 0.9464], ["O", 0.0044, 0.5294, 0.4814], ["Sc", 0.5425, 0.7668, 0.6097], ["Sc", 0.3299, 0.6177, 0.6532], ["Hf", 0.801, 0.5313, 0.6096], ["O", 0.1403, 0.117, 0.4538], ["O", 0.3136, 0.0245, 0.5332], ["Hf", 0.5479, 0.361, 0.8373], ["Sc", 0.4016, 0.6622, 0.8184], ["O", 0.8632, 0.383, 0.4498], ["O", 0.4094, 0.2182, 0.6299], ["O", 0.3033, 0.7285, 0.704], ["O", 0.7104, 0.3996, 0.5646], ["O", 0.8863, 0.7277, 0.7599], ["O", 0.3756, 0.8743, 0.4501], ["O", 0.9209, 0.5538, 0.5594], ["Hf", 0.7826, 0.9925, 0.6275], ["Sc", 0.0056, 0.222, 0.5914], ["O", 0.9052, 0.1314, 0.6357], ["Sc", 0.2735, 0.0981, 0.5934], ["Sc", 0.0785, 0.6365, 0.5277], ["O", 0.166, 0.2989, 0.7034], ["O", 0.5346, 0.0377, 0.4765], ["O", 0.4945, 0.367, 0.7245]]}, "definitions": "The barrier for holes is the channel's valence edge less the insulator's, and that for electrons is the insulator's conduction edge less the channel's. By our own rule, the glass's valence edge passes over one filled level for every 20 anions, which in oxides usually puts it 0.2 to 0.7 eV under the highest, and with nitrogen can put it further. Its conduction edge passes over up to as many empty levels that are spread over fewer than ten atoms.", "run_times": ["r²SCAN and HSE06 on the channel's crystal in our DFT code (8 atoms): 26 s on 16 vCPUs (Intel Xeon).", "melt, quench and vibrations of the glass with PET-MAD, 6 runs (106 atoms): 2,144 to 2,496 s each on 4 vCPUs (AMD EPYC).", "r²SCAN relaxation of the glass in our DFT code, 6 runs (106 atoms): 123 to 432 s each on 16 vCPUs (AMD EPYC).", "levels of the glass in our DFT code, once with HSE06 and twice with dielectric-dependent PBE0, 6 runs (106 atoms): 331 to 593 s each on 16 vCPUs (AMD EPYC).", "melt and quench of the insulator on the channel with PET-MAD, 10 runs (218 atoms): 603 to 1,616 s each on 16 vCPUs (AMD EPYC, Intel Xeon).", "r²SCAN relaxation of the stack in our DFT code, 10 runs (218 atoms): 156 to 332 s each on 16 vCPUs (AMD EPYC, Intel Xeon)."]}